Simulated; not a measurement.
{"formula": "C12H14Cl2N2Sn", "space_group": "P2_1/c", "property": "Mössbauer parameters", "of": {"nucleus": "119Sn"}, "method": {"name": "r²SCAN+rVV10", "program": "dft", "known_error": "In our tests its isomer shifts missed 27 measured ones by 0.12 mm/s on average, and its splittings were typically a quarter off, and too large for tin(II)."}, "notes": ["The parameters are for atoms at rest. Velocities are for the γ ray of 23.87 keV. The splitting has the sign of eQVzz, for the excited level's tabulated quadrupole moment Q of −132 mb (Stone, IAEA, INDC(NDS)-0833, 2021).", "The isomer shift is against CaSnO₃ or SnO₂, from the density at the nucleus by a straight line that is fitted to the measured shifts of 27 sites. How well it ranks similar crystals hasn't been tested.", "Spin–orbit coupling is left out, which can move the gradients at and beside Sn. In our tests it moved some heavy elements' by next to nothing, and Bi's in Bi₂Se₃ by over half.", "The remaining notes are on the crystal's structure and ground state.", "The gap in r²SCAN+rVV10 is typically 20 to 30% too narrow, by our tests."], "values": {"sites": {"Sn": {"isomer_shift_mm_per_s": 1.47, "quadrupole_splitting_mm_per_s": 4.31, "Vzz_1e21_V_per_m2": -52.0, "asymmetry": 0.05, "Vzz_axis": "towards a neighbouring C"}}}, "structure": {"cell": {"a": 6.328, "b": 10.01, "c": 10.642, "beta": 97.48}, "sites": [["N", "4e", 0.1871, 0.2065, 0.9944], ["H", "4e", 0.0519, 0.2142, 0.6438], ["H", "4e", 0.1294, 0.5047, 0.7512], ["H", "4e", 0.2001, 0.6587, 0.6822], ["H", "4e", 0.2628, 0.0071, 0.6557], ["H", "4e", 0.3545, 0.5116, 0.6655], ["H", "4e", 0.3393, 0.1435, 0.8455], ["H", "4e", 0.4443, 0.6546, 0.1622], ["Sn", "2a", 0, 0, 0], ["C", "4e", 0.1678, 0.1966, 0.579], ["C", "4e", 0.1955, 0.5504, 0.6721], ["C", "4e", 0.2864, 0.0803, 0.5838], ["C", "4e", 0.3252, 0.2248, 0.911], ["C", "4e", 0.4335, 0.0607, 0.4981], ["C", "4e", 0.4487, 0.1616, 0.409], ["Cl", "4e", 0.2673, 0.6178, 0.373]], "relaxed_in": "r²SCAN+rVV10", "starting_structure": "a measured one from the Crystallography Open Database"}, "ground_state": {"method": "r²SCAN+rVV10", "program": "dft", "energy_above_hull_meV_per_atom": 188, "magnetic_order": "none"}, "notes_on_the_results": {"notes": ["By Löwdin's projections, Sn's valence shell holds 1.11 s and 1.65 p electrons, of which the p orbital along the axis of Vzz holds 0.68 electrons, and the two across it 0.49 each on average. These counts move charge from anions to cations, so they compare only between sites with like neighbours, and to about 0.03 electron. In our tests an imbalance of under 0.2 electron followed the gradient poorly. In a few test crystals an s electron was worth about +3.6 mm/s of shift, and a p electron −0.4."]}, "run_times": {"this_property": ["r²SCAN+rVV10 single point with electric field gradients (62 atoms, 60 k-points): 24 s on 16 vCPUs (AMD EPYC).", "r²SCAN+rVV10 single point (62 atoms, 60 k-points): 36 s on 16 vCPUs (AMD EPYC).", "Together these used 16 vCPU-minutes."]}}